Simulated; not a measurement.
{"formula": "Mg5Ag2In2", "space_group": "Cmce", "property": "plasma frequency and Fermi velocity", "method": {"name": "r²SCAN", "program": "The DFT code and BoltzTraP2 26.3.1", "known_error": "In our tests on 28 metals, its plasma frequencies missed the measured ones by 13% in the median and were mostly too high, most of all in the magnets Fe and FeSn, at 1.7 and 2.6 times the measured."}, "notes": ["BoltzTraP2 interpolated the bands from 4399 irreducible k-points. The sums over the Fermi surface are at 300 K, without spin–orbit coupling. The plasma frequency is Drude's, unscreened. All electrons are taken to have one mean free path λ, which isn't calculated. Correlations that make electrons heavier are left out."], "structure": {"cell": {"a": 14.536, "b": 7.393, "c": 7.444}, "sites": [["Mg", "4a", 0, 0, 0], ["Mg", "16g", 0.1223, 0.1634, 0.333], ["Ag", "8f", 0, 0.1338, 0.6336], ["In", "8d", 0.2125, 0, 0]], "relaxed_in": "r²SCAN", "starting_structure": "a calculated one from the Alexandria database"}, "values": {"plasma_frequency_eV": 5.66, "rms_fermi_velocity_1e5_m_per_s": 8.66, "resistivity_times_mean_free_path_1e-16_ohm_m2": 14.3, "lowest_plasma_frequency_eV": 5.24, "highest_plasma_frequency_eV": 6.15, "resistivity_times_mean_free_path_along_best_axis_1e-16_ohm_m2": 12.1, "resistivity_times_mean_free_path_along_worst_axis_1e-16_ohm_m2": 16.1}, "ground_state": {"method": "r²SCAN", "program": "dft", "energy_above_hull_meV_per_atom": 99, "magnetic_order": "none"}, "notes_on_the_results": {"notes": ["The plasma frequency is 6.15 eV along a, 5.57 along c and 5.24 along b, with a root mean square of 5.66. On their own k-mesh, these sums have 0.36 states per eV and atom at the Fermi level.", "The resistivity times λ is 12.1 × 10⁻¹⁶ Ω m² along a, 15.3 along c and 16.1 along b, with a harmonic mean of 14.3."]}, "run_times": {"this_property": ["r²SCAN single point with band energies, 16 runs (18 atoms, 144 k-points): from 8 s (bands at 42 k-points) to 90 s (bands at 268 k-points) on 16 vCPUs, summing to 9.6 min.", "BoltzTraP2, band interpolation and Boltzmann transport, 5 runs (18 atoms): from 11 s (9 bands, 42 irreducible k-points) to 20 s (10 bands, 1,664 irreducible k-points) on 4 vCPUs (AMD EPYC), summing to 70 s.", "BoltzTraP2, band interpolation and Boltzmann transport (18 atoms, 10 bands, 4,399 irreducible k-points): 66 s on 32 vCPUs (AMD EPYC).", "Together these used 3.2 vCPU-hours."]}}